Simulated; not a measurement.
{"formula": "GaAsO4", "space_group": "P3_121", "property": "self-trapping of a carrier as a small polaron", "of": {"carrier": "electron"}, "method": {"name": "r²SCAN supercell at one k-point, searched from several distortions in PBEsol, with the carrier's self-interaction avoided by taking its energy from an orbital of the distorted, neutral cell and its forces from a run with a twentieth of it, and corrected for the cell's size", "program": "VASP 6.6.1, with our DFT code for the permittivities, and pydefect 0.10.1 for the correction", "known_error": "In 34 cases in oxides and halides, of which only three were free holes, it agreed with measurement on whether a carrier traps itself."}, "notes": ["A starting distortion around a single atom was calculated for Ga and As, and for no other element.", "The remaining notes are on the crystal's structure and ground state.", "The gap in r²SCAN is typically 20 to 30% too narrow, by our tests."], "values": {"trapping_energy_eV": 0.0}, "structure": {"cell": {"a": 4.999, "c": 11.439}, "sites": [["Ga", "3a", 0.451, 0, "1/3"], ["As", "3b", 0.4491, 0, "5/6"], ["O", "6c", 0.0801, 0.6825, 0.2836], ["O", "6c", 0.1014, 0.7044, 0.7949]], "relaxed_in": "r²SCAN", "starting_structure": "a measured one from the Crystallography Open Database"}, "ground_state": {"method": "r²SCAN", "program": "our DFT code", "energy_above_hull_meV_per_atom": 0, "magnetic_order": "none"}, "notes_on_the_results": {"notes": ["The supercell has 72 atoms, and its images lie 10.0 Å apart. In that cell, at one mean-value k-point, away from Γ, VASP relaxed two starting distortions with PBEsol, and then with r²SCAN the lowest that stayed localised and the likeliest that didn't. In r²SCAN, at that k-point, the undistorted cell's lowest empty orbital is 61% on O, 21% on Ga and 18% on As, counting only what lies within spheres about the atoms, which would miss much of it if it is s-like. The electron's level is the energy of the lowest empty orbital of the distorted, neutral cell.", "A localised electron is only metastable, and costs 0.01 eV more than a free one at the conduction-band bottom. So the trapping energy is given as 0, though that cost is within this method's error. Its level lies 2.29 eV below that edge, and the distortion costs 2.30 eV.", "28% of its orbital is on one As, with 57% in all on three O nearby. The As's 4 bonds to O, of 1.69 Å, lengthen by between 0.05 and 0.18 Å. At one O, the angle between its two bonds closes from 129° to 108°.", "These energies already include pydefect's correction for the cell's small size, mostly for the ions' polarisation beyond it. It lowers the electron's energy by 0.35 eV and deepens its level by 0.68 eV, but those parts depend on the supercell, and only the totals belong to the crystal. The correction uses a high-frequency permittivity of 2.9 to 3.0 by axis, and a static permittivity of 5.9 to 6.0 by axis."]}, "run_times": {"this_property": ["Our DFT code, r²SCAN single point (18 atoms, 50 k-points): 8 s on 4 vCPUs (AMD EPYC 9R45).", "Our DFT code, r²SCAN DFPT Γ-point phonons, permittivity and Born charges with their ground state (18 atoms, 50 k-points, further k-points of its own for the field's response): 1.8 min on 4 vCPUs (Intel Xeon 6975P-C).", "pydefect, finite-size charge corrections, 3 runs: 3 s each on 4 vCPUs (AMD EPYC), summing to 9 s."]}}